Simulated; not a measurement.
{"formula": "LaYO2(O2)", "space_group": "Cm", "property": "surface energy and band edges", "of": {"face": "(1 1 -1)", "terminations": ["O, with O at 0.53 Å and Y at 0.84 Å beneath it as cut", "O, with O at 0.35 Å and La at 0.77 Å beneath it as cut"]}, "method": {"name": "r²SCAN on a slab", "program": "dft"}, "notes": ["The cut breaks 7.3 La–O (2.36 to 2.62 Å) and 7.3 Y–O (2.32 to 2.50 Å) bonds per nm², for the two new faces together.", "The slab's two sides differ, so its energy and stress are their means, and any pair of numbers is in the order of the terminations.", "The slab is bare and stoichiometric. A learned potential (PET-OMat) chose its cut.", "The remaining notes are on the crystal's structure and ground state.", "The gap in r²SCAN is typically 20 to 30% too narrow, by our tests."], "caution": "Some of these results are doubtful; see the notes after them.", "values": {"mean_surface_energy_J_per_m2": null, "ionisation_energy_eV": null, "electron_affinity_eV": null}, "structure": {"cell": {"a": 6.66, "b": 3.981, "c": 6.462, "beta": 98.01}, "sites": [["La", "2a", 0, 0, 0], ["Y", "2a", 0.398, 0, 0.4614], ["O", "2a", 0.0522, 0, 0.387], ["O", "2a", 0.3546, 0, 0.1062], ["O", "2a", 0.624, 0, 0.7869], ["O", "2a", 0.7826, 0, 0.6462]], "relaxed_in": "r²SCAN", "starting_structure": "a calculated one from the Alexandria database", "slab": {"atoms": 42, "thickness_A": 21.7, "surface_cell": {"a": 3.88, "b": 7.13, "gamma": 81.4}}}, "ground_state": {"method": "r²SCAN", "program": "dft", "energy_above_hull_meV_per_atom": 28, "magnetic_order": "none"}, "notes_on_the_results": {"notes": ["As cut, the slab has an electric field inside, from a polar cut or from charge that passes between its sides, and it wasn't relaxed. Another termination of this face needn't have one. Such a field tilts a slab's levels, and makes its energy depend on its thickness. So its figures are unreliable, and none is given as a value."], "on_the_method": {"known_error": "None applies, since it gives no value."}}, "run_times": {"this_property": ["The learned potential PET-OMat, first guess at the structure, which DFT may not use (6 atoms): 12 s on 4 vCPUs (Intel Xeon).", "The learned potential PET-OMat, screening and relaxations of candidate slabs, 6 runs (at most 128 atoms): from 28 s (1 face) to 2.3 min (12 faces) on 16 vCPUs, summing to 7.4 min.", "r²SCAN single point, 13 runs: from 22 s (42 atoms, 18 k-points, cell with vacuum) to 11 min (84 atoms, 63 k-points, cell with vacuum) on 16 vCPUs, summing to 46 min.", "r²SCAN single point, 9 runs: from 5 s (6 atoms, 144 k-points) to 93 s (36 atoms, 16 k-points, cell with vacuum) on 4 vCPUs, summing to 3.9 min.", "r²SCAN relaxation in a fixed cell (36 atoms, 9 k-points, cell with vacuum, 6 steps): 2.4 min on 4 vCPUs (Intel Xeon Platinum 8375C).", "r²SCAN relaxation in a fixed cell (54 atoms, 9 k-points, cell with vacuum, 6 steps): 40 s on 16 vCPUs (AMD EPYC).", "r²SCAN single point with band energies (54 atoms, 16 k-points, bands at 20 k-points, cell with vacuum): 83 s on 16 vCPUs (AMD EPYC).", "r²SCAN single point with band energies, 2 runs (6 atoms, bands at 1 k-point): 6 s (64 k-points) and 11 s (108 k-points) on 4 vCPUs (AMD EPYC).", "HSE06 single point with band energies (6 atoms, 64 k-points, bands at 7 k-points): 17 s on 16 vCPUs (AMD EPYC).", "HSE06 single point (36 atoms, 4 k-points, cell with vacuum): 7.2 min on 16 vCPUs (AMD EPYC).", "Together these used 17 vCPU-hours.", "These runs were for 8 cuts of its faces together."]}}